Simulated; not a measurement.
{"formula": "Ra2YIrO6", "space_group": "Fm-3m", "property": "relaxed structure and formation energy", "method": {"name": "r²SCAN", "program": "our DFT code", "known_error": "On oxides and halides in our tests, it missed measured formation enthalpies by 0.07 eV per atom and volumes by 1% on average."}, "notes": ["A learned potential took the relaxation's first steps, and DFT finished it. No distortion of lower symmetry was looked for, except any that an order of spins or orbitals brings, so the crystal may be unstable against one.", "The values with spin–orbit coupling rest on a further run, with no atom moved and the spins started along c. All the others leave it out. In our tests on six compounds, our DFT code and VASP differed by 0.01 eV per atom on average in the coupling's effect on the formation energy.", "The hull is built from a list of measured and predicted phases of these elements, in the same method. Most of those were relaxed by a learned potential and then loosely by DFT, which in a few left the potential's cell as it was.", "In our tests the cohesive energies of 22 transition metals missed by 0.4 eV per atom on average, and a compound carries its elements' errors in proportion.", "The states at the Fermi level are averaged over about 0.1 eV.", "The formation energy is relative to bcc Ra, hcp Y (ferromagnetic in r²SCAN, unlike the real metal; the moments lower that metal by about 40 meV per Y atom), fcc Ir and O₂ molecules.", "Our list of phases has no other structure of this formula, so none was compared.", "Nearly all the compounds of Ra from which the hull is built are copies of like elements' compounds, so a missing competing phase is likelier than usual.", "Radium has no stable isotope, so this crystal is radioactive.", "Without a U, r²SCAN can turn an insulating oxide or halide with moments into a metal.", "The magnetic orders were compared without spin–orbit coupling, which is strong on Ir, and can change which is lowest.", "r²SCAN can give a metal moments that are too large, or that the real one lacks, and can choose the wrong order."], "caution": "Some of these results are doubtful; see the notes after them.", "structure": {"cell": {"a": 8.441}, "sites": [["Ra", "8c", 0.25, 0.25, 0.25], ["Y", "4a", 0, 0, 0], ["Ir", "4b", 0.5, 0.5, 0.5], ["O", "24e", 0.2654, 0, 0]], "relaxed_in": "r²SCAN", "before_relaxation": {"source": "a guess, made by putting other elements into another crystal's structure, with its cell estimated from like compounds, by learned potentials and a fit to DFT's volumes", "space_group": "Fm-3m", "cell": {"a": 8.477}, "sites": [["Ra", "8c", 0.25, 0.25, 0.25], ["Y", "4a", 0, 0, 0], ["Ir", "4b", 0.5, 0.5, 0.5], ["O", "24e", 0.2635, 0, 0]]}}, "values": {"formation_energy_eV_per_atom": -2.559, "energy_above_hull_meV_per_atom": 0, "cohesive_energy_eV_per_atom": 5.68, "band_gap_eV": 0.0, "states_at_fermi_level_per_eV_per_atom": 0.3, "unenhanced_sommerfeld_coefficient_mJ_per_K2_per_mol_of_atoms": 0.71, "density_g_per_cm3": 9.16, "volume_Å3_per_atom": 15.04, "magnetic_order": "ferromagnetic", "kind_of_order_is_decided_in_this_method": true, "net_moment_μB_per_formula_unit": 2.0, "formation_energy_with_spin_orbit_eV_per_atom": -2.57, "band_gap_with_spin_orbit_eV": 0.0, "states_at_fermi_level_with_spin_orbit_per_eV_per_atom": 0.28, "dimensions_of_bonding": 3, "is_polar": false, "nearest_neighbours_Å": {"Ir–O": 1.98, "Y–O": 2.24, "Ra–O": 2.99}, "neighbours": {"Ra": "12 O at 2.99 Å [RaO₁₂ cuboctahedron]", "Y": "6 O at 2.24 Å [YO₆ octahedron]", "Ir": "6 O at 1.98 Å [IrO₆ octahedron]", "O": "1 Ir at 1.98 Å, 1 Y at 2.24 Å and 4 Ra at 2.99 Å"}, "shortest_distances_of_other_pairs_Å": {"Ra–Y": 3.66, "Ra–Ir": 3.66}, "lowest_mixture_of_other_formulas": [{"formula": "Ra3YIr2O9", "space_group": "P6_3/mmc", "share_of_atoms": 0.5, "formation_energy_eV_per_atom": -2.312, "structure_is_by_analogy": true}, {"formula": "Ra3IrO6", "space_group": "C2/m", "share_of_atoms": 0.333, "formation_energy_eV_per_atom": -2.11, "structure_is_by_analogy": true}, {"formula": "Y2O3", "space_group": "Ia-3", "share_of_atoms": 0.167, "formation_energy_eV_per_atom": -3.871, "structure_is_from": "the Materials Project"}], "energy_above_that_mixture_meV_per_atom": -54}, "notes_on_the_results": {"notes": ["Through its 12 O, Ra shares faces with 6 Ra, 4 Y and 4 Ir, and corners with 12 Ra. Through its 6 O, Y shares faces with 8 Ra, and corners with 6 Ir. Through its 6 O, Ir shares faces with 8 Ra, and corners with 6 Y.", "The relaxed crystal is itself among the listed phases, one built by analogy with a form of Ba₂YIrO₆.", "The Ir ions lie on a symmetry axis and, by a rough count from the net moment, may have their d level partly filled. Uniform strains that split it led to no clearly lower state, but no run started from a Jahn–Teller distortion that alternates from ion to ion. So r²SCAN could have missed a gap that needs such a distortion, or an order of the orbitals or charges.", "By the formula's charges, its Ir has four 5d electrons, and in an octahedron spin–orbit coupling usually leaves such an ion with no moment (J = 0). So the real crystal may well have no moments on Ir, and no order of them. In our tests K₂OsBr₆ and Ba₂YIrO₆ kept their moments even with the coupling, though both are really non-magnetic (Warzanowski et al., doi:10.1103/PhysRevB.108.125120, 2023; and Hammerath et al., arXiv:1707.06027, 2017)."]}, "run_times": {"relaxation_and_ground_state": ["The learned potential PET-MAD, first guess at the structure, which DFT may not use (10 atoms): 12 s on 4 vCPUs (Intel Xeon).", "Our DFT code, r²SCAN single point, 12 runs: from 6 s (10 atoms, 6×6×6 k-mesh, light settings) to 64 s (20 atoms, 108 k-points, spin-polarised, light settings) on 4 vCPUs (Intel Xeon), summing to 3.9 min.", "Our DFT code, r²SCAN single point, 4 runs (spin-polarised): from 14 s (20 atoms, 108 k-points, light settings) to 2.5 min (40 atoms, 256 k-points) on 16 vCPUs (Intel Xeon), summing to 3.9 min.", "Our DFT code, r²SCAN relaxation, 3 runs (spin-polarised, 5 steps): from 21 s (10 atoms, 7×7×7 k-mesh) to 4.5 min (40 atoms, 100 k-points) on 16 vCPUs, summing to 6.0 min.", "Our DFT code, r²SCAN single point with band energies, 5 runs (10 atoms, 1,024 k-points, spin-polarised): from 8 s (bands at 10 k-points) to 24 s (bands at 178 k-points) on 16 vCPUs (Intel Xeon), summing to 77 s.", "Our DFT code, r²SCAN single point with density of states (10 atoms, 5×5×5 k-mesh, 10×10×10 k-mesh for the density of states, spin-polarised): 23 s on 4 vCPUs (Intel Xeon).", "Our DFT code, r²SCAN+SOC single point with density of states (10 atoms, 5×5×5 k-mesh, 10×10×10 k-mesh for the density of states): 76 s on 16 vCPUs (Intel Xeon).", "Together these used 3.6 vCPU-hours."]}}